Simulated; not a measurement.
{"formula": "Ti2Mn4Ga3", "space_group": "C2/m", "property": "electric field gradients and quadrupole couplings", "method": {"name": "r²SCAN", "program": "dft", "known_error": "In our tests on 74 crystals, none a known magnet or with a U, 83 quadrupole couplings lay typically 10% from the measured ones, but small ones can be far off, and in four salts with nearly degenerate d orbitals Fe's Mössbauer splittings were mostly 1.6 to 3 times too large."}, "notes": ["The gradients are for atoms at rest. Vzz is the tensor's principal value of largest size. A coupling is the size of eQVzz/h, for the isotope's tabulated quadrupole moment Q (Stone, IAEA, INDC(NDS)-0833, 2021). A site's number counts its element's sites in the structure's order.", "The gradients are those of the magnetic state, whose order, uneven filling of the orbitals or slight distortion can give a site a gradient or an asymmetry that the structure's symmetry forbids. Where it makes a site's atoms differ, the largest is given. An NQR line leaves out the hyperfine field of that order, which would split it.", "The remaining notes are on the crystal's structure and ground state.", "r²SCAN can give a metal moments that are too large, or that the real one lacks, and can choose the wrong order.", "r²SCAN's large moments on Mn made several metals' volumes over 5% too large in our tests."], "caution": "Some of these results are doubtful; see the notes after them.", "structure": {"cell": {"a": 9.517, "b": 3.582, "c": 8.267, "beta": 107.3}, "sites": [["Ti", "4i", 0.3286, 0, 0.7818], ["Mn", "4i", 0.0107, 0, 0.336], ["Mn", "4i", 0.339, 0, 0.1139], ["Ga", "2a", 0, 0, 0], ["Ga", "4i", 0.3408, 0, 0.4419]], "relaxed_in": "r²SCAN", "starting_structure": "a calculated one from the Alexandria database"}, "values": {"sites": {"Ti": {"Vzz_1e21_V_per_m2": -3.19, "asymmetry": 0.44, "isotope": "49Ti", "quadrupole_coupling_size_MHz": 19.0, "highest_NQR_line_MHz": 3.99}, "Mn1": {"Vzz_1e21_V_per_m2": 1.96, "asymmetry": 0.74, "isotope": "55Mn", "quadrupole_coupling_size_MHz": 15.7, "highest_NQR_line_MHz": 4.33}, "Mn2": {"Vzz_1e21_V_per_m2": 1.33, "asymmetry": 0.94, "isotope": "55Mn", "quadrupole_coupling_size_MHz": 10.6, "highest_NQR_line_MHz": 2.83}, "Ga1": {"Vzz_1e21_V_per_m2": 4.37, "asymmetry": 0.53, "Vzz_axis": "at 43° to its shortest bond (to Mn)", "isotope": "69Ga", "quadrupole_coupling_size_MHz": 18.0, "highest_NQR_line_MHz": 9.44}, "Ga2": {"Vzz_1e21_V_per_m2": -7.75, "asymmetry": 0.88, "Vzz_axis": "at 46° to its shortest bond (to Mn)", "isotope": "69Ga", "quadrupole_coupling_size_MHz": 32.0, "highest_NQR_line_MHz": 18.0}}}, "ground_state": {"method": "r²SCAN", "program": "dft", "energy_above_hull_meV_per_atom": 47, "magnetic_order": "antiferromagnetic"}, "notes_on_the_results": {"notes": ["By Löwdin's projections, Ga1's p orbital along the axis of Vzz holds 0.98 electrons, and the two across it 0.98 each on average; Ga2's p orbital along the axis of Vzz holds 1.04 electrons, and the two across it 0.82 each on average. These counts move charge from anions to cations, so they compare only between sites with like neighbours, and to about 0.03 electron. In our tests such counts followed large changes of a gradient, but not always those of about 10%.", "At Ti, Mn1 and Mn2, a coarser mesh of k-points may change the gradient by up to a quarter, or by 0.04 × 10²¹ V/m² where it is small.", "Where the asymmetry is near 1, Vzz's sign and axis say little."]}, "run_times": {"this_property": ["r²SCAN single point with electric field gradients, 2 runs (18 atoms, spin-polarised): 2.1 min (336 k-points) and 4.7 min (720 k-points) on 16 vCPUs (Intel Xeon).", "r²SCAN single point (18 atoms, 336 k-points, spin-polarised): 3.0 min on 16 vCPUs (Intel Xeon).", "Together these used 2.6 vCPU-hours."]}}